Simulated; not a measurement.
{"material": "amorphous Si₀.₈Ti₀.₂O₂ on monolayer MoTe₂", "family": "amorphous insulators on monolayer channels", "design": {"channel": "MoTe2", "host": "Si", "guest": "Ti", "share": 0.2, "nitrogen": 0}, "what": "one periodic stack of amorphous Si₀.₈Ti₀.₂O₂ and monolayer MoTe₂, with two interfaces", "formula": "Mo12Ti10H8O104Si40Te24", "method": "A stack is periodic, with one perfect trigonal prismatic sheet of 12 formula units between the two faces of a film of the insulator. The film was melted and quenched alone by the learned potential PET-MAD, with every mass set to 25 u, and four hydrogens on each face, which extra anions balance (two H₂O in an oxide). Restraints kept it within 21 Å, the anions apart, and each hydrogen on an anion near its face. That potential, with D3's dispersion, laid the sheet on the film and set the stack's height. Then r²SCAN+rVV10 relaxed its atoms for up to about eight steps at Γ, and r²SCAN at one other k-point lined up the sheet and the film's middle by the potentials at their atoms. The insulator's edges are medians over 6 cells of the glass alone, which PET-MAD quenched and r²SCAN relaxed. They are from PBE0 with 1/ε∞ of exact exchange, in one snapshot of PET-MAD's zero-point and 300 K vibrations. The sheet is cut from the 2H crystal, as r²SCAN+rVV10 relaxes that. Its edges are the free sheet's in HSE06, each moved as spin–orbit coupling moves r²SCAN's. The code is our DFT code, but for the crystal, the spin–orbit shifts and the glass's ε∞, which are VASP's.", "check_against_measurements": {"summary": "This method failed its check, against 20 barriers for holes by photoemission on MoS₂ and WS₂ of one or more layers. A change of insulator was 1.31 eV off (root mean square), where 0.5 was allowed and predicting no change gives 1.28. The values were 1.0 eV off, and the worst, one each of TiO₂ and ZnO, 2.5 eV. Three changes of channel on silica were 0.95 eV off, against 0.57. Six conduction edges by internal photoemission were from 0.4 eV too low to 1.4 eV too high. These figures are from before hydrogen was tethered to the anions in the melt. The channel's gap, which the barrier for electrons subtracts, is unchecked, as are the density, the permittivity and the bonds.", "properties": {}}, "caveats": ["The barriers rest on the dipoles of the film's faces, which the potential and the assumed amount of hydrogen set, and the standard errors leave that out. The potential feels no long-range field, and nothing keeps a film unpolarised. So a stack's barriers are for the film's middle, between faces whose own can differ by 2 eV. An insulator that is grown on a sheet may meet it quite differently, and its screening of the sheet's gap isn't included.", "A stack has a gap if r²SCAN gives it over 0.3 eV at its one k-point. The others are averaged in, and the mean is unsound if they are the majority.", "By our own rule, a cell is partly crystallised if its cations' strongest Bragg peak is over half a perfect crystal's. Glassy ones have 0.15 to 0.4 of it, and some lie between.", "The hybrid's gaps of these glasses can miss those of real films by about 2 eV either way. Silica's is 9.9 eV against a measured 8.9 (Afanas'ev and Stesmans, 2000).", "The quick quench leaves defects in some films, such as molecules of water, or silicon with under four anions."], "against_photoemission": "This very pair wasn't compared. In the check's SiO₂ on multilayer MoTe₂, the insulator's conduction edge over the channel's valence edge is 0.28 eV below one group's measured value. This design may miss by another amount.", "this_stack": {"electron_barrier_ev": 0.536, "hole_barrier_ev": 5.846, "r2scan_gap_at_one_k_point_ev": 0.105}, "mean_of_all_stacks": {"electron_barrier_ev": 1.187, "hole_barrier_ev": 5.197, "percent_with_a_gap": 50.0}, "partly_crystallised": false, "strongest_bragg_peak_of_the_cations": 0.212, "closest_pair_across_without_hydrogen": {"atoms": "Te–O", "angstrom": 3.09}, "hydrogens_on_no_anion": 0, "oxygens_with_two_or_more_hydrogens": 0, "silicons_with_under_four_anions": 0, "quench_ps": 13.8, "structure_from_learned_potential": {"lattice_angstrom": [[12.271, 0.0, 0.0], [-6.135, 10.627, 0.0], [0.0, 0.0, 28.119]], "sites_fractional": [["Mo", 0.1904, 0.6824, 0.0703], ["Te", 0.856, 0.3485, 0.0068], ["Te", 0.8581, 0.3498, 0.1348], ["Mo", 0.3569, 0.0158, 0.071], ["Te", 0.023, 0.6821, 0.0068], ["Te", 0.0232, 0.6829, 0.1339], ["Mo", 0.192, 0.183, 0.071], ["Te", 0.8555, 0.8489, 0.0072], ["Te", 0.8583, 0.8493, 0.1352], ["Mo", 0.3579, 0.5156, 0.0705], ["Te", 0.0239, 0.1805, 0.008], ["Te", 0.0257, 0.185, 0.1341], ["Mo", 0.5237, 0.8494, 0.0721], ["Te", 0.1913, 0.5157, 0.0062], ["Te", 0.1907, 0.5145, 0.1333], ["Mo", 0.523, 0.3489, 0.0712], ["Te", 0.1903, 0.0158, 0.0068], ["Te", 0.1902, 0.0155, 0.1349], ["Mo", 0.69, 0.6829, 0.0716], ["Te", 0.3575, 0.3491, 0.0065], ["Te", 0.3569, 0.3497, 0.1353], ["Mo", 0.8567, 0.0153, 0.0719], ["Te", 0.5248, 0.6846, 0.0078], ["Te", 0.5223, 0.6815, 0.1357], ["Mo", 0.6903, 0.1825, 0.0714], ["Te", 0.3584, 0.8494, 0.0073], ["Te", 0.3552, 0.8487, 0.135], ["Mo", 0.8564, 0.5155, 0.0706], ["Te", 0.5238, 0.1823, 0.0071], ["Te", 0.5229, 0.1819, 0.1351], ["Mo", 0.0234, 0.8497, 0.0706], ["Te", 0.6891, 0.516, 0.0073], ["Te", 0.6901, 0.5152, 0.135], ["Mo", 0.0237, 0.3493, 0.07], ["Te", 0.6901, 0.014, 0.0085], ["Te", 0.6903, 0.017, 0.136], ["O", 0.5686, 0.2965, 0.5671], ["O", 0.0074, 0.4633, 0.5916], ["O", 0.57, 0.663, 0.5276], ["O", 0.4486, 0.1853, 0.4871], ["Ti", 0.4995, 0.4462, 0.7105], ["O", 0.8272, 0.1872, 0.4942], ["Si", 0.1729, 0.9109, 0.7115], ["O", 0.7313, 0.8867, 0.2399], ["O", 0.8545, 0.3103, 0.8437], ["O", 0.4323, 0.3033, 0.8515], ["O", 0.4029, 0.5975, 0.3399], ["Si", 0.564, 0.1671, 0.3092], ["O", 0.4751, 0.5812, 0.8064], ["O", 0.9441, 0.7564, 0.3182], ["Ti", 0.4653, 0.3361, 0.6015], ["O", 0.1873, 0.6664, 0.2176], ["Si", 0.5252, 0.6647, 0.8552], ["O", 0.8277, 0.13, 0.3678], ["O", 0.2102, 0.6371, 0.3146], ["Si", 0.1555, 0.5735, 0.5844], ["O", 0.9306, 0.2698, 0.6745], ["Ti", 0.8775, 0.3309, 0.6271], ["O", 0.7496, 0.8902, 0.3352], ["Si", 0.4696, 0.95, 0.286], ["O", 0.9629, 0.8499, 0.4476], ["O", 0.695, 0.3136, 0.4882], ["O", 0.2247, 0.443, 0.7916], ["O", 0.2083, 0.6416, 0.6362], ["O", 0.1952, 0.3972, 0.3252], ["O", 0.2316, 0.5026, 0.5699], ["O", 0.9447, 0.1093, 0.2384], ["O", 0.0277, 0.6958, 0.6436], ["O", 0.539, 0.3945, 0.7646], ["Si", 0.653, 0.8348, 0.2905], ["O", 0.8229, 0.4088, 0.6679], ["O", 0.2442, 0.0217, 0.6731], ["O", 0.4655, 0.3268, 0.6648], ["O", 0.1466, 0.9783, 0.3458], ["Si", 0.2036, 0.8167, 0.5301], ["Si", 0.7278, 0.0664, 0.778], ["O", 0.6563, 0.3313, 0.8266], ["O", 0.0222, 0.8532, 0.7047], ["O", 0.4448, 0.1542, 0.7872], ["Si", 0.1504, 0.2922, 0.7837], ["O", 0.5499, 0.0922, 0.2579], ["Ti", 0.3041, 0.0379, 0.6137], ["Si", 0.1294, 0.6729, 0.6736], ["O", 0.2069, 0.0464, 0.4976], ["O", 0.7059, 0.1857, 0.772], ["Si", 0.6863, 0.6534, 0.6326], ["Ti", 0.4466, 0.8319, 0.7986], ["O", 0.1157, 0.0933, 0.4179], ["O", 0.3829, 0.4924, 0.7229], ["O", 0.9457, 0.5646, 0.3606], ["O", 0.8366, 0.0837, 0.741], ["O", 0.0374, 0.2213, 0.8215], ["O", 0.0369, 0.9608, 0.2638], ["O", 0.6236, 0.5818, 0.6815], ["O", 0.1585, 0.2894, 0.6222], ["O", 0.3047, 0.5485, 0.2522], ["O", 0.2798, 0.2314, 0.3542], ["Si", 0.768, 0.3175, 0.8012], ["Si", 0.0358, 0.1482, 0.6176], ["O", 0.7118, 0.1549, 0.9106], ["Ti", 0.9207, 0.7042, 0.4787], ["O", 0.3083, 0.916, 0.4903], ["O", 0.3914, 0.4288, 0.5885], ["O", 0.9982, 0.0613, 0.4959], ["O", 0.7527, 0.9357, 0.5361], ["O", 0.8367, 0.7335, 0.6392], ["O", 0.7711, 0.0673, 0.8332], ["Si", 0.4953, 0.5551, 0.3145], ["Si", 0.2712, 0.5479, 0.309], ["O", 0.5906, 0.0831, 0.518], ["Si", 0.9206, 0.6129, 0.3102], ["O", 0.2254, 0.8998, 0.5781], ["O", 0.1683, 0.8458, 0.2801], ["O", 0.8707, 0.9807, 0.4149], ["O", 0.4609, 0.0679, 0.6172], ["O", 0.0195, 0.6186, 0.2722], ["O", 0.4858, 0.7741, 0.8512], ["O", 0.5913, 0.6832, 0.2851], ["O", 0.646, 0.7557, 0.6185], ["O", 0.1853, 0.2112, 0.8857], ["Si", 0.8211, 0.1814, 0.8721], ["Si", 0.281, 0.2038, 0.8466], ["O", 0.3493, 0.8324, 0.2646], ["O", 0.5704, 0.443, 0.5029], ["Si", 0.519, 0.2982, 0.807], ["Si", 0.8513, 0.4741, 0.4009], ["O", 0.5962, 0.9373, 0.7698], ["Si", 0.7625, 0.2085, 0.383], ["O", 0.8879, 0.5612, 0.4482], ["Si", 0.2449, 0.3817, 0.5786], ["Si", 0.5698, 0.3093, 0.5094], ["O", 0.5673, 0.8984, 0.2952], ["Ti", 0.1653, 0.1304, 0.5372], ["O", 0.4593, 0.0299, 0.333], ["O", 0.9411, 0.1677, 0.5818], ["O", 0.8616, 0.3469, 0.4046], ["O", 0.4528, 0.5695, 0.8993], ["O", 0.2617, 0.0619, 0.8474], ["O", 0.9834, 0.0753, 0.3299], ["O", 0.3133, 0.0688, 0.414], ["O", 0.2132, 0.9659, 0.7641], ["Ti", 0.585, 0.0661, 0.5824], ["Ti", 0.6134, 0.8083, 0.5637], ["O", 0.0856, 0.2531, 0.7327], ["Si", 0.8554, 0.0173, 0.3609], ["Si", 0.0339, 0.0895, 0.2754], ["O", 0.3594, 0.6849, 0.7649], ["Si", 0.893, 0.4966, 0.7141], ["O", 0.5422, 0.8992, 0.5835], ["O", 0.3664, 0.9195, 0.8146], ["O", 0.7058, 0.4249, 0.385], ["O", 0.6757, 0.728, 0.862], ["Si", 0.9338, 0.7255, 0.675], ["O", 0.0455, 0.5554, 0.7093], ["Si", 0.3271, 0.0524, 0.4705], ["O", 0.0702, 0.0531, 0.5896], ["Si", 0.6378, 0.5782, 0.531], ["O", 0.939, 0.185, 0.9011], ["O", 0.2036, 0.6878, 0.5452], ["Si", 0.2621, 0.3136, 0.3114], ["O", 0.4002, 0.4166, 0.29], ["O", 0.2124, 0.8023, 0.7036], ["O", 0.2441, 0.2361, 0.7945], ["O", 0.0606, 0.762, 0.5127], ["Si", 0.6946, 0.1809, 0.4807], ["O", 0.5536, 0.2951, 0.3109], ["O", 0.8501, 0.4292, 0.7651], ["Si", 0.6514, 0.4358, 0.3335], ["O", 0.6614, 0.1365, 0.426], ["Si", 0.9521, 0.1723, 0.7061], ["Si", 0.1883, 0.7233, 0.2723], ["O", 0.771, 0.5164, 0.2978], ["O", 0.5842, 0.518, 0.3449], ["Si", 0.0349, 0.1538, 0.8714], ["O", 0.3183, 0.1806, 0.5818], ["O", 0.736, 0.1943, 0.6029], ["O", 0.7824, 0.6624, 0.5148], ["Si", 0.3232, 0.0215, 0.8032], ["O", 0.9709, 0.0018, 0.8702], ["Si", 0.989, 0.9914, 0.4434], ["O", 0.8628, 0.6115, 0.7132], ["O", 0.6403, 0.5458, 0.5895], ["O", 0.1743, 0.2103, 0.2716], ["O", 0.2043, 0.2921, 0.531], ["Si", 0.0725, 0.8834, 0.3023], ["O", 0.9723, 0.0851, 0.6676], ["Si", 0.2182, 0.0955, 0.3811], ["Si", 0.359, 0.5524, 0.7706], ["O", 0.6994, 0.2184, 0.3345], ["Ti", 0.8768, 0.0915, 0.525], ["H", 0.764, 0.8346, 0.2284], ["H", 0.2824, 0.6013, 0.2335], ["H", 0.1028, 0.596, 0.2149], ["H", 0.8597, 0.0367, 0.2358], ["H", 0.4358, 0.4847, 0.8942], ["H", 0.0276, 0.9691, 0.8681], ["H", 0.7297, 0.8162, 0.8555], ["H", 0.6744, 0.2072, 0.9073]]}, "structure_after_r2scan": {"lattice_angstrom": [[12.271, 0.0, 0.0], [-6.135, 10.627, 0.0], [0.0, 0.0, 28.119]], "sites_fractional": [["Mo", 0.2726, 0.7493, 0.0699], ["Te", 0.9374, 0.4135, 0.006], ["Te", 0.9402, 0.4165, 0.1347], ["Mo", 0.4371, 0.079, 0.0707], ["Te", 0.1046, 0.7489, 0.0062], ["Te", 0.1044, 0.7506, 0.1329], ["Mo", 0.2736, 0.249, 0.07], ["Te", 0.938, 0.9165, 0.0059], ["Te", 0.9383, 0.9138, 0.1349], ["Mo", 0.4391, 0.5797, 0.0685], ["Te", 0.1044, 0.2471, 0.0071], ["Te", 0.1074, 0.2501, 0.1345], ["Mo", 0.6023, 0.9142, 0.0712], ["Te", 0.2709, 0.5815, 0.0055], ["Te", 0.2749, 0.5816, 0.1322], ["Mo", 0.6047, 0.4158, 0.07], ["Te", 0.2726, 0.0817, 0.0061], ["Te", 0.271, 0.0817, 0.1345], ["Mo", 0.7731, 0.7491, 0.07], ["Te", 0.4388, 0.4132, 0.0052], ["Te", 0.4388, 0.4157, 0.1342], ["Mo", 0.9389, 0.0806, 0.0716], ["Te", 0.6067, 0.7509, 0.0062], ["Te", 0.603, 0.7452, 0.1335], ["Mo", 0.7732, 0.2491, 0.0713], ["Te", 0.4387, 0.9149, 0.0059], ["Te", 0.4357, 0.9129, 0.1356], ["Mo", 0.9375, 0.5806, 0.0698], ["Te", 0.6054, 0.247, 0.0077], ["Te", 0.6041, 0.2485, 0.1345], ["Mo", 0.104, 0.9168, 0.0697], ["Te", 0.7718, 0.5821, 0.0059], ["Te", 0.7719, 0.5817, 0.1341], ["Mo", 0.1046, 0.4151, 0.0699], ["Te", 0.7721, 0.0801, 0.0088], ["Te", 0.7704, 0.0807, 0.1352], ["O", 0.5509, 0.2818, 0.5677], ["O", 0.9831, 0.4476, 0.5924], ["O", 0.5439, 0.6433, 0.5271], ["O", 0.4295, 0.1665, 0.4883], ["Ti", 0.4777, 0.433, 0.71], ["O", 0.8117, 0.174, 0.4926], ["Si", 0.1549, 0.8983, 0.7098], ["O", 0.7365, 0.8745, 0.2434], ["O", 0.8302, 0.2907, 0.845], ["O", 0.4121, 0.2897, 0.8498], ["O", 0.3894, 0.5847, 0.3437], ["Si", 0.5502, 0.1545, 0.311], ["O", 0.4373, 0.5582, 0.8095], ["O", 0.9266, 0.7456, 0.3164], ["Ti", 0.4468, 0.3246, 0.601], ["O", 0.1761, 0.6493, 0.222], ["Si", 0.5039, 0.6567, 0.8534], ["O", 0.8181, 0.122, 0.3687], ["O", 0.1901, 0.6174, 0.3196], ["Si", 0.1319, 0.555, 0.5847], ["O", 0.9103, 0.2524, 0.673], ["Ti", 0.8545, 0.3175, 0.6286], ["O", 0.726, 0.877, 0.3384], ["Si", 0.457, 0.9372, 0.288], ["O", 0.9425, 0.83, 0.4463], ["O", 0.6765, 0.2982, 0.4889], ["O", 0.1933, 0.4273, 0.787], ["O", 0.1882, 0.6221, 0.6364], ["O", 0.1832, 0.3822, 0.3305], ["O", 0.2029, 0.4805, 0.5687], ["O", 0.9412, 0.1071, 0.2369], ["O", 0.0081, 0.6766, 0.6427], ["O", 0.5188, 0.3824, 0.7635], ["Si", 0.643, 0.8236, 0.2898], ["O", 0.8008, 0.3927, 0.6707], ["O", 0.2308, 0.0113, 0.6723], ["O", 0.4423, 0.3129, 0.6644], ["O", 0.1329, 0.9625, 0.3449], ["Si", 0.1826, 0.8001, 0.5312], ["Si", 0.705, 0.0513, 0.7761], ["O", 0.6355, 0.3177, 0.8248], ["O", 0.005, 0.8408, 0.7008], ["O", 0.4235, 0.1414, 0.7848], ["Si", 0.126, 0.2759, 0.7821], ["O", 0.525, 0.0793, 0.2596], ["Ti", 0.2887, 0.0259, 0.6128], ["Si", 0.1106, 0.6568, 0.6734], ["O", 0.1882, 0.0273, 0.4972], ["O", 0.6899, 0.1749, 0.7703], ["Si", 0.6662, 0.6384, 0.6315], ["Ti", 0.4235, 0.8204, 0.7955], ["O", 0.0997, 0.0734, 0.4176], ["O", 0.3629, 0.4805, 0.7224], ["O", 0.9281, 0.564, 0.3653], ["O", 0.812, 0.0652, 0.7386], ["O", 0.0142, 0.2058, 0.82], ["O", 0.026, 0.9513, 0.2628], ["O", 0.6025, 0.5703, 0.6807], ["O", 0.1329, 0.268, 0.6202], ["O", 0.2902, 0.5329, 0.2573], ["O", 0.2682, 0.2164, 0.3567], ["Si", 0.7485, 0.3025, 0.8021], ["Si", 0.0122, 0.1253, 0.6158], ["O", 0.6717, 0.1153, 0.905], ["Ti", 0.8995, 0.6882, 0.4802], ["O", 0.2888, 0.8967, 0.4915], ["O", 0.3673, 0.4129, 0.588], ["O", 0.9803, 0.0402, 0.4956], ["O", 0.7294, 0.916, 0.531], ["O", 0.8169, 0.7126, 0.637], ["O", 0.7479, 0.0488, 0.8306], ["Si", 0.4816, 0.5442, 0.3168], ["Si", 0.2556, 0.5326, 0.3134], ["O", 0.575, 0.0666, 0.5167], ["Si", 0.9038, 0.6015, 0.3122], ["O", 0.2071, 0.8844, 0.579], ["O", 0.1499, 0.828, 0.2786], ["O", 0.8548, 0.9686, 0.4154], ["O", 0.4455, 0.0551, 0.6151], ["O", 0.0034, 0.6003, 0.2766], ["O", 0.4663, 0.7674, 0.8474], ["O", 0.5754, 0.6709, 0.2866], ["O", 0.6333, 0.745, 0.6154], ["O", 0.1635, 0.1991, 0.8838], ["Si", 0.7933, 0.1577, 0.8717], ["Si", 0.2606, 0.1935, 0.8455], ["O", 0.3329, 0.8138, 0.2736], ["O", 0.5472, 0.4243, 0.5033], ["Si", 0.4983, 0.2845, 0.806], ["Si", 0.8348, 0.4633, 0.4032], ["O", 0.5711, 0.9262, 0.7656], ["Si", 0.7515, 0.2004, 0.3819], ["O", 0.8687, 0.543, 0.4527], ["Si", 0.2205, 0.3618, 0.5771], ["Si", 0.5506, 0.2922, 0.51], ["O", 0.5627, 0.8935, 0.2883], ["Ti", 0.1483, 0.1125, 0.537], ["O", 0.4577, 0.0168, 0.3374], ["O", 0.9163, 0.1394, 0.579], ["O", 0.8498, 0.3385, 0.4043], ["O", 0.4444, 0.5887, 0.9034], ["O", 0.2401, 0.0508, 0.8454], ["O", 0.9639, 0.0567, 0.329], ["O", 0.2971, 0.0493, 0.4143], ["O", 0.1916, 0.9531, 0.7624], ["Ti", 0.5688, 0.0503, 0.5811], ["Ti", 0.5925, 0.792, 0.5611], ["O", 0.0629, 0.2302, 0.7308], ["Si", 0.8386, 0.0045, 0.3609], ["Si", 0.022, 0.0791, 0.275], ["O", 0.3369, 0.6711, 0.7625], ["Si", 0.8749, 0.4836, 0.7161], ["O", 0.5234, 0.8832, 0.5829], ["O", 0.3424, 0.9062, 0.8128], ["O", 0.6886, 0.4114, 0.3883], ["O", 0.6533, 0.7122, 0.8468], ["Si", 0.9154, 0.7095, 0.6734], ["O", 0.0269, 0.5408, 0.7097], ["Si", 0.3091, 0.0333, 0.4707], ["O", 0.0524, 0.0326, 0.5892], ["Si", 0.6138, 0.5607, 0.5306], ["O", 0.9141, 0.1651, 0.8998], ["O", 0.18, 0.67, 0.5459], ["Si", 0.2501, 0.3006, 0.3145], ["O", 0.3879, 0.4042, 0.2935], ["O", 0.1935, 0.7888, 0.7019], ["O", 0.2253, 0.2273, 0.7931], ["O", 0.0391, 0.7496, 0.5151], ["Si", 0.6785, 0.1673, 0.4795], ["O", 0.5359, 0.2803, 0.3153], ["O", 0.8342, 0.4182, 0.7672], ["Si", 0.6346, 0.4224, 0.3364], ["O", 0.6473, 0.1279, 0.4244], ["Si", 0.9291, 0.1521, 0.7046], ["Si", 0.1712, 0.7043, 0.276], ["O", 0.7548, 0.5007, 0.3009], ["O", 0.5715, 0.5084, 0.3476], ["Si", 0.0124, 0.1385, 0.8701], ["O", 0.3002, 0.167, 0.5807], ["O", 0.7187, 0.1793, 0.6022], ["O", 0.7592, 0.6471, 0.5154], ["Si", 0.3016, 0.01, 0.8019], ["O", 0.9511, 0.9869, 0.8672], ["Si", 0.9717, 0.9733, 0.4426], ["O", 0.8468, 0.5998, 0.7134], ["O", 0.6157, 0.5281, 0.5892], ["O", 0.1632, 0.1985, 0.2748], ["O", 0.1826, 0.2729, 0.5295], ["Si", 0.0579, 0.8703, 0.3004], ["O", 0.9464, 0.064, 0.6656], ["Si", 0.2037, 0.0778, 0.3808], ["Si", 0.332, 0.537, 0.77], ["O", 0.6911, 0.2115, 0.3329], ["Ti", 0.8565, 0.0712, 0.5213], ["H", 0.7747, 0.8252, 0.2345], ["H", 0.2639, 0.5803, 0.237], ["H", 0.0922, 0.5812, 0.2154], ["H", 0.8561, 0.0365, 0.233], ["H", 0.4598, 0.5238, 0.9152], ["H", 0.0079, 0.9542, 0.8662], ["H", 0.7133, 0.7876, 0.8631], ["H", 0.6644, 0.175, 0.9252]]}, "definitions": "The barrier for holes is the channel's valence edge less the insulator's, and that for electrons is the insulator's conduction edge less the channel's. By our own rule, the glass's valence edge passes over one filled level for every 20 anions, which in oxides usually puts it 0.2 to 0.7 eV under the highest, and with nitrogen can put it further. Its conduction edge passes over up to as many empty levels that are spread over fewer than ten atoms.", "run_times": ["r²SCAN and HSE06 on the channel in our DFT code, 2 runs (3 to 12 atoms): 17 to 235 s each on 16 vCPUs (AMD EPYC, Intel Xeon).", "melt, quench and vibrations of the glass with PET-MAD, 6 runs (120 atoms): 1,881 to 2,859 s each on 4 vCPUs (AMD EPYC).", "r²SCAN relaxation of the glass in our DFT code, 6 runs (120 atoms): 203 to 392 s each on 16 vCPUs (AMD EPYC).", "levels of the glass in our DFT code, once with HSE06 and twice with dielectric-dependent PBE0, 6 runs (120 atoms): 291 to 526 s each on 16 vCPUs (AMD EPYC, Intel Xeon).", "melt and quench of the film with PET-MAD, 16 runs (162 atoms): 2,437 to 8,293 s each on 4 vCPUs (AMD EPYC).", "relaxation of the sheet on the film with PET-MAD and D3, 16 runs (198 atoms): 532 to 1,060 s each on 4 vCPUs (AMD EPYC).", "r²SCAN+rVV10 relaxation of the stack in our DFT code, 16 runs (198 atoms): 106 to 205 s each on 16 vCPUs (AMD EPYC, Intel Xeon)."]}